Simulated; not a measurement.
{"formula": "CrCo2Ni", "space_group": "R-3m", "property": "magnetic ground state among collinear orders", "method": {"name": "r²SCAN", "program": "dft", "known_error": "On metals of V to Ni other than oxides and halides in our tests, it told rightly whether a magnet has a net moment or is an antiferromagnet in 82 of 96, made strong magnets' net moments 14% too large on average, and gave moments to 13 of 22 that have no magnetic order. Its competing phases and elements may have used any of our builds. Put on one zero, their energies agreed within 0.13 meV per atom in nine of ten, but about one magnetic run in fifty ended in another state."}, "notes": ["The moments are spins alone, and a site's is that within a sphere whose radius is about 0.4 of its atom's shortest bond.", "A label such as Cr1 counts that element's sites, in the structure's order.", "Moments that are too large can reverse the polarisation's sign, as they do in iron.", "r²SCAN puts the magnetic metals Cr, Fe and Co too low in energy beside many of their compounds, so one that has been made can seem unstable, most of all where that element is among its competing phases.", "In our tests r²SCAN made most magnetic metals' net moments too large, a few by over half. A weak moment can be several times too large, and even a large one may not be real."], "caution": "Some of these results are doubtful; see the notes after them.", "values": {"magnetic_order": "ferrimagnetic", "kind_of_order_is_decided_in_this_method": true, "net_moment_μB_per_formula_unit": 0.06, "magnetisation_T": 0.016, "site_moments_μB": {"Cr1": -2.74, "Cr2": -2.68, "Co": 1.55, "Ni": 0.08}, "spin_polarisation_at_fermi_level_percent": -73, "list_of_orders": [{"order": "the ground state's order (spins opposed in none of the Co–Co pairs at 2.44 Å, all of the Co–Cr2 pairs at 2.47 Å and all of the Co–Cr1 pairs at 2.54 Å)", "energy_meV_per_magnetic_atom": -45}, {"order": "spins opposed in none of the Co–Co pairs at 2.44 Å, half of the Co–Cr2 pairs at 2.47 Å and all of the Co–Cr1 pairs at 2.54 Å", "energy_meV_per_magnetic_atom": -7.0}, {"order": "spins opposed in none of the Co–Co pairs at 2.44 Å, all of the Co–Cr2 pairs at 2.47 Å and none of the Co–Cr1 pairs at 2.54 Å", "energy_meV_per_magnetic_atom": 0}, {"order": "spins opposed in all of the Co–Co pairs at 2.44 Å, none of the Co–Cr2 pairs at 2.47 Å and all of the Co–Cr1 pairs at 2.54 Å", "energy_meV_per_magnetic_atom": 55}]}, "structure": {"cell": {"a": 5.016, "c": 18.314}, "sites": [["Cr", "3a", 0, 0, 0], ["Cr", "6c", 0, 0, 0.2213], ["Co", "18h", 0.1612, 0.8388, 0.5541], ["Ni", "9e", 0.5, 0, 0]], "relaxed_in": "r²SCAN", "starting_structure": "a guess, made by putting other elements into another crystal's structure, and relaxing or resizing it with learned potentials"}, "ground_state": {"method": "r²SCAN", "program": "dft", "energy_above_hull_meV_per_atom": 131}, "notes_on_the_results": {"notes": ["By their coarse meshes of k-points, the list's energies can be several meV off.", "The polarisation is averaged over about 0.1 eV, and is negative since it favours the minority spin.", "Spins are parallel out to 2.43 Å, and opposed in all of the Co–Cr2 pairs at 2.49 Å and in all at 2.51 Å.", "This is the lowest state found from 52 collinear starts. The list's distances and energies, per Cr or Co atom, are from rougher runs with fewer k-points, on the structure relaxed from parallel spins. With the two compared states relaxed and with the full k-points, this state lies 49 meV per Cr or Co atom below the state that parallel spins led to. Some spins of a parallel start turned over by themselves, so there is no relaxed parallel state to compare with. The list leaves out further states, from +54 up."]}}